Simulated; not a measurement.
{"formula": "CsOH", "space_group": "Pnma", "property": "Seebeck coefficient against doping and temperature", "of": {"carriers": "holes"}, "method": {"name": "Boltzmann equation at a constant relaxation time, on r²SCAN's bands with spin–orbit coupling", "program": "The DFT code and BoltzTraP2 26.3.1", "known_error": "In our only tests with gaps over 1 eV in r²SCAN, on three oxides and TiCoSb, whose gaps reach 2.2 eV, it fell short of all 14 measured coefficients, typically by a third. Our checks add no k-points between the lines that a note describes, so a value can occasionally be off by several times what they show, above all where many bands cross near an edge, as in a supercell."}, "notes": ["Each mass is that of one parabolic band with as many holes and the same conductivity or Seebeck coefficient.", "The values without an axis are for grains of all orientations side by side.", "While one sign of carrier conducts, the coefficient depends on how the relaxation time changes with energy, and not on its length. The second set of values has scattering in proportion to the density of states, which in doped crystals missed measurements by more, nearly always falling short, and sometimes had the wrong sign.", "Doping only moves the Fermi level in the static crystal's bands, which is crude at 10²¹ per cm³. Phonon drag and polarons are left out, and whether the crystal can be so doped or so heated isn't calculated.", "The remaining notes are on the crystal's structure and ground state.", "The gap in r²SCAN is typically 20 to 30% too narrow, by our tests."], "caution": "Some of these results are doubtful; see the notes after them.", "values": {"net_doping_per_cm3": [1e+18, 1e+19, 1e+20, 1e+21], "seebeck_coefficient_microvolt_per_K": {"300 K": [816, 618, 420, 229], "600 K": [880, 682, 484, 285], "900 K": [908, 709, 511, 312]}, "seebeck_coefficient_with_scattering_by_density_of_states_microvolt_per_K": {"300 K": [752, 553, 358, 180], "600 K": [852, 654, 456, 262], "900 K": [888, 690, 492, 294]}, "seebeck_coefficient_by_axis_microvolt_per_K": {"a": {"300 K": [814, 616, 418, 226], "600 K": [875, 677, 478, 280], "900 K": [902, 704, 506, 307]}, "b": {"300 K": [822, 623, 426, 235], "600 K": [884, 686, 487, 289], "900 K": [910, 712, 513, 314]}, "c": {"300 K": [774, 576, 380, 208], "600 K": [903, 704, 506, 313], "900 K": [946, 748, 550, 352]}}, "conductivity_over_relaxation_time_1e18_per_ohm_m_s": {"300 K": [0.0066, 0.066, 0.65, 6.3], "600 K": [0.0053, 0.053, 0.53, 5.2], "900 K": [0.0044, 0.044, 0.44, 4.3]}, "conductivity_over_relaxation_time_by_axis_1e18_per_ohm_m_s": {"a": {"300 K": [0.01, 0.1, 1.0, 10], "600 K": [0.0083, 0.083, 0.82, 8.0], "900 K": [0.0066, 0.066, 0.66, 6.5]}, "b": {"300 K": [0.0085, 0.085, 0.84, 8.2], "600 K": [0.0072, 0.072, 0.71, 7.0], "900 K": [0.006, 0.06, 0.6, 5.9]}, "c": {"300 K": [0.00077, 0.0077, 0.075, 0.63], "600 K": [0.00059, 0.0059, 0.059, 0.57], "900 K": [0.00056, 0.0056, 0.056, 0.56]}}, "fermi_level_below_the_valence_band_top_eV": {"300 K": [-0.18, -0.12, -0.06, 0.01], "600 K": [-0.41, -0.3, -0.18, -0.05], "900 K": [-0.67, -0.49, -0.31, -0.13]}, "conductivity_mass_in_electron_masses": {"300 K": [4.3, 4.3, 4.3, 4.5], "600 K": [5.3, 5.3, 5.3, 5.4], "900 K": [6.4, 6.4, 6.4, 6.6]}, "seebeck_mass_in_electron_masses": {"300 K": [12, 12, 12, 12], "600 K": [10, 10, 10, 9.8], "900 K": [8.2, 8.2, 8.2, 8.1]}, "highest_power_factor_over_relaxation_time_1e10_W_per_m_K2_s": {"300 K": 33, "600 K": 42, "900 K": 42}, "doping_at_that_power_factor_per_cm3": {"300 K": 1e+21, "600 K": 1e+21, "900 K": 1e+21}, "seebeck_coefficient_at_that_power_factor_microvolt_per_K": {"300 K": 229, "600 K": 285, "900 K": 312}, "gap_of_these_bands_eV": 4.52}, "structure": {"cell": {"a": 4.502, "b": 4.332, "c": 11.414}, "sites": [["Cs", "4c", 0.2466, 0.25, 0.1117], ["O", "4c", 0.222, 0.25, 0.844], ["H", "4c", 0.377, 0.25, 0.7849]], "relaxed_in": "r²SCAN", "starting_structure": "a calculated one from the Materials Cloud three-dimensional crystals database, as copied in the data set Massive Atomic Diversity"}, "ground_state": {"method": "r²SCAN", "program": "dft", "energy_above_hull_meV_per_atom": 0, "magnetic_order": "none"}, "notes_on_the_results": {"notes": ["The bands have a gap of 4.52 eV, against a gap of 4.53 eV without spin–orbit coupling.", "Within 0.3 eV of their top, the valence bands have maxima at the zone-boundary point k = (0.5, 0.5, 0.5) (one valley, shared by 2 bands), at Γ (one valley, 0.01 eV lower), at the zone-boundary point k = (0, 0, 0.5) (one valley, 0.02 eV lower), at the zone-boundary point k = (0.5, 0.5, 0) (one valley, shared by 2 bands, 0.03 eV lower) and further off at other points. Here k is in the reciprocal axes of the conventional cell. Valleys with a barrier of under 15 meV between them count as one. Where two bands cross, the interpolation can make the crossing look like a valley.", "The sums count the calculated bands' states within 1.2 eV of the band edges, with BoltzTraP2's limit on the Fermi function's argument (fd._FD_XMAX) set to 60. For the second set, our script finds the mean squared velocity at each energy in bins of 0.005 meV, on up to eight randomly shifted k-meshes.", "BoltzTraP2 interpolated the bands from 747 k-points that symmetry leaves distinct, and misses further points near the edges by about 1 meV. The crystal's lattice planes lie up to 11.4 Å apart, so each k-point near a band edge was put on a line of 16 across the zone, at right angles to those planes. As a check, the sums were repeated with lines of half as many, and with a Fourier series that is smoother from one line to the next, each time with other random shifts. That changes the given tables of Seebeck coefficients and conductivities by 4% or less, with a coefficient's size taken as at least 86 μV/K and at most 500.", "The highest power factor is sought among the dopings of 10¹⁷ to 10²¹ per cm³ that give the coefficient the carriers' own sign, and leave the Fermi level within 0.5 eV of the gap. At 300, 600 and 900 K it is still rising at one of those limits."]}, "run_times": {"this_property": ["r²SCAN+SOC single point with band energies, 3 runs (12 atoms, 48 k-points): from 10 s (bands at 45 k-points) to 16 s (bands at 137 k-points) on 16 vCPUs (AMD EPYC), summing to 36 s.", "r²SCAN+SOC single point with band energies, 3 runs (12 atoms, 48 k-points): from 49 s (bands at 191 k-points) to 71 s (bands at 190 k-points) on 16 vCPUs (Intel Xeon), summing to 2.9 min.", "BoltzTraP2, band interpolation and Boltzmann transport, 3 runs (12 atoms, 12 bands): from 23 s to 25 s (both of those: 747 irreducible k-points) on 4 vCPUs (AMD EPYC), summing to 73 s.", "BoltzTraP2, band interpolation and search for valleys (12 atoms, 12 bands, 181 irreducible k-points): 4 s on 4 vCPUs (AMD EPYC).", "Together these used 61 vCPU-minutes."]}}